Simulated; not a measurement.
{"formula": "NaLaTeS", "space_group": "R-3m", "property": "refractive index and optical absorption", "method": {"name": "r²SCAN+rVV10 by independent particles, moved to HSE06's gap, without excitons, local fields, phonons or spin–orbit coupling", "program": "dft", "known_error": "In our tests on 54 crystals with direct gaps over 1.2 eV, it missed the refractive index measured below the gap by 3% on average, while Abbe numbers were about a quarter too high, and absorption near the edge was often only half the measured."}, "notes": ["If p, d or f levels of Te form a band edge, spin–orbit coupling mixes them, which can brighten a weak or forbidden transition, though not one that parity forbids. r²SCAN+rVV10 misplaces the f levels of La, so the transitions from or to them are unreliable.", "The onsets share the error of HSE06's gap. In our tests on 150 semiconductors to which it gave 1 to 4 eV, HSE06 missed the measured gap by 0.3 eV on average, and was up to about 1 eV too narrow in ionic ones.", "Coordinates of k are in the reciprocal axes of the conventional cell.", "The remaining notes are on the crystal's structure and ground state.", "The gap in r²SCAN+rVV10 is typically 20 to 30% too narrow, by our tests.", "With spin–orbit coupling a gap in r²SCAN+rVV10 is usually too narrow, so it needn't be nearer the real one than the gap without."], "caution": "Some of these results are doubtful; see the notes after them.", "values": {"refractive_index_at_long_wavelengths": 2.35, "electronic_permittivity": 5.54, "refractive_index_at_589_nm": 2.51, "refractive_index_at_589_nm_by_polarisation": {"across c": 2.51, "along c": 2.5}, "birefringence_at_long_wavelengths": 0.008, "birefringence_at_589_nm": 0.016, "abbe_number": 12, "onset_of_direct_absorption_at_1_per_μm_eV": 3.64, "onset_above_band_gap_eV": 0.6, "onset_of_direct_absorption_at_10_per_μm_eV": 3.71, "direct_absorption_at_589_nm_per_μm": 0, "efficiency_of_an_ideal_solar_cell_0.5_μm_thick_by_direct_absorption_percent": 0.7}, "structure": {"cell": {"a": 4.824, "c": 35.806}, "sites": [["Na", "6c", 0, 0, 0.1954], ["La", "6c", 0, 0, 0.383], ["Te", "6c", 0, 0, 0.1066], ["S", "6c", 0, 0, 0.3031]], "relaxed_in": "r²SCAN+rVV10", "starting_structure": "a calculated one from the Alexandria database"}, "ground_state": {"method": "r²SCAN+rVV10", "program": "dft", "energy_above_hull_meV_per_atom": 26, "magnetic_order": "none"}, "notes_on_the_results": {"notes": ["Every transition is moved up by 0.62 eV, which makes the least direct gap 3.54 eV, as in HSE06. The band gap in HSE06 is 3.05 eV, and without phonons nothing is absorbed between the two.", "The transition across r²SCAN+rVV10's least direct gap, at a point near k = (0.08, 0.01, 0.15), is weak: its Kane energy 2|p|²/m is 0.09 eV, as a mean over polarisations (0.01 across c and 0.25 along c). The first transition at that point whose mean Kane energy is 1 eV or more lies 0.15 eV higher.", "The polarisations' onsets lie close together: their spread, from where one reaches 1 per μm to where all do, is 0.04 eV.", "Up to 11 eV, the mean ε₂, smoothed by 0.1 eV, has peaks of 9.4 at 4.5 eV and 9.6 at 6.5 eV.", "Sunlight (AM1.5G) offers 1.6 mA/cm² above the band gap of 3.05 eV, of which a film 500 nm thick on a mirror, with no reflection at its front, absorbs 0.3 by direct transitions. With only the radiative loss of a perfect absorber with that gap, a film's efficiency would be 0.7%. With so indirect a gap a real film also absorbs with a phonon's help, as silicon does, and could be far more efficient.", "Spin–orbit coupling, which is left out, narrows the least direct gap by 0.18 eV, and may move the onsets by as much."]}, "run_times": {"this_property": ["HSE06 single point with band energies (8 atoms, 49 k-points, bands at 7 k-points): 21 s on 16 vCPUs (Intel Xeon).", "r²SCAN+rVV10 single point with independent-particle optics (8 atoms, 100 k-points, 109 bands, k·p interpolation between the k-points): 61 s on 4 vCPUs (Intel Xeon).", "r²SCAN+rVV10 single point with independent-particle optics (8 atoms, 100 k-points, 1 k-point for the optics, 43 empty bands): 30 s on 4 vCPUs (Intel Xeon).", "Together these used 12 vCPU-minutes."]}}